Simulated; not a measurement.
{"formula": "Y2BiWO8", "space_group": "Cmmm", "property": "surface energy and work function", "of": {"face": "(0 0 1)", "termination": "half a plane of BiO2, with Y at 1.74 Å beneath it as cut"}, "method": {"name": "r²SCAN on a slab", "program": "dft", "known_error": "In our r²SCAN tests, work functions were 0.2 eV too low on average and up to 0.7 (37 faces of 16 crystals), and five elements' mean surface energies within 21% of measurement; compounds' are untested."}, "notes": ["The surface stress is rough: in our test on one face of a metal, it went from 0.8 to 1.9 N/m with the mesh and the thickness.", "The cut leaves half of one plane on each side, and a face that ends in a whole plane can have very different values.", "The cut breaks 12.1 Bi–O (2.12 to 2.32 Å) and 8.0 Y–O (2.20 Å) bonds per nm², for the two new faces together.", "The slab is bare and stoichiometric. A learned potential (PET-OMat) chose its cut and starting positions, from which r²SCAN relaxed it, with its middle held. A reconstruction may have been missed, and no other thickness was tried.", "The values leave out spin–orbit coupling."], "caution": "Some of these results are doubtful; see the notes after them.", "values": {"surface_energy_J_per_m2": 0.76, "work_function_eV": null, "tensile_surface_stress_averaged_over_directions_N_per_m": 1.8, "outer_atoms_move_out_from_slab_middle_A": {"Bi": 0.25, "O": {"least": 0.02, "greatest": 0.22}}}, "structure": {"cell": {"a": 6.952, "b": 7.158, "c": 6.751}, "sites": [["Y", "4k", 0, 0, 0.2575], ["Bi", "2b", 0.5, 0, 0], ["W", "2c", 0.5, 0, 0.5], ["O", "4g", 0.1944, 0, 0], ["O", "4h", 0.2252, 0, 0.5], ["O", "8n", 0, 0.3185, 0.2854]], "relaxed_in": "r²SCAN", "starting_structure": "a calculated one from the Alexandria database", "slab": {"atoms": 48, "thickness_A": 13.5, "surface_cell": {"a": 4.99, "b": 9.98, "gamma": 88.3}}}, "ground_state": {"method": "r²SCAN", "program": "dft", "energy_above_hull_meV_per_atom": 131, "magnetic_order": "none"}, "notes_on_the_results": {"notes": ["The crystal has next to no gap, but the slab has one of 0.49 eV, and its Fermi level is taken at the middle of that. So its levels are unreliable, and aren't given as values.", "By its gap, even the slab's middle seems to have lost the crystal's carriers. So the surface energy and stress may depend on the slab's thickness, and needn't be a thick crystal's.", "Relaxing forms new Bi–O bonds of 2.04 Å in place of severed ones.", "It moves O atoms by up to 2.0 Å, so the values are of a face that has rearranged, and may no longer end as it was cut.", "Relaxed in a learned potential, the crystal itself gains a little by distorting, which may have lowered this surface energy by up to 0.04 J/m².", "The remaining notes are on the crystal's structure and ground state.", "The ground state's Fermi level lies about 0.9 eV below a gap of about 1.2 eV, with 1 hole between them for every 12 atoms."]}, "run_times": {"this_property": ["The learned potential PET-OMat, first guess at the structure, which DFT may not use (12 atoms): 18 s on 4 vCPUs (Intel Xeon).", "The learned potential PET-OMat, screening and relaxations of candidate slabs, 3 runs (at most 112 atoms): from 78 s (1 face) to 6.5 min (13 faces) on 16 vCPUs, summing to 10 min.", "r²SCAN relaxation in a fixed cell, 3 runs (cell with vacuum): from 43 s (36 atoms, 36 k-points, 9 steps) to 2.4 min (36 atoms, 48 k-points, 13 steps) on 16 vCPUs (Intel Xeon), summing to 4.4 min.", "r²SCAN single point, 6 runs: from 18 s (12 atoms, 1,216 k-points) to 87 s (48 atoms, 66 k-points, cell with vacuum) on 16 vCPUs (Intel Xeon), summing to 4.4 min.", "r²SCAN single point with band energies (48 atoms, 66 k-points, bands at 22 k-points, cell with vacuum): 67 s on 16 vCPUs (Intel Xeon).", "Together these used 5.4 vCPU-hours.", "These runs were for 3 cuts of its faces together."]}}